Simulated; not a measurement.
{"series": "Mg in place of Cu at the interfaces of CuAl2 (θ phase)", "what_changes": "the other material or the faces that meet", "about": "These values are gathered from the members' own records, and the series may have further members that aren't given here. A pair of members is compared in the methods that have both. The methods disagree on it if two put it in opposite orders, each by more than any stated margin, and it's otherwise too close to tell if one is within that margin. Signs are counted likewise. A percentage is null where the mean size is within the margin. Agreement between methods doesn't show that they're right.", "quantities": [{"quantity": "segregation energy, in eV: the guest's lowest form at the interface less its lowest in the bulk, so negative where it's bound", "methods_and_checks": [{"for": ["coincidence interface of Al-terminated θ-CuAl2(001) with two sheets of graphene"], "about": "r²SCAN+rVV10 relaxations, from a learned potential's search, with the other methods as single points on those structures, scaled to their own lattices. They're at 0 K, with one guest in a small periodic cell. A guest is kept to its named sort of site, in the bulk too, though it may prefer another. In our tests on 6 cases at interfaces, twice the area moved the lowest segregation energy by 0.04 eV on average (8% of the mean size, and at most 0.11 eV), and the change in the work of separation by 0.07 eV on average (8% of the mean size, and at most 0.18 eV). Harder searches on other potentials found a form over 0.05 eV lower, in the bulk or at the interface, in none of 20 random cases, and on the faces in 4 of 20. None of those tests had a compound wire or SiO2. Too few measurements could be compared to pass or fail our segregation energies at interfaces. Against the only one, a loosely measured enthalpy at Al's interface with Al₂O₃, r²SCAN bound the guest too weakly, by 57% of the measured size."}, {"for": ["coincidence interface of Al-terminated θ-CuAl2(001) with TiN(001)"], "about": "r²SCAN relaxations, from a learned potential's search, with the other methods as single points on those structures, scaled to their own lattices. They're at 0 K, with one guest in a small periodic cell. A guest is kept to its named sort of site, in the bulk too, though it may prefer another. In our tests on 6 cases at interfaces, twice the area moved the lowest segregation energy by 0.04 eV on average (8% of the mean size, and at most 0.11 eV), and the change in the work of separation by 0.07 eV on average (8% of the mean size, and at most 0.18 eV). Harder searches on other potentials found a form over 0.05 eV lower, in the bulk or at the interface, in none of 20 random cases, and on the faces in 4 of 20. None of those tests had a compound wire or SiO2. Too few measurements could be compared to pass or fail our segregation energies at interfaces. Against the only one, a loosely measured enthalpy at Al's interface with Al₂O₃, r²SCAN bound the guest too weakly, by 57% of the measured size."}], "members": [{"member": "coincidence interface of Al-terminated θ-CuAl2(001) with two sheets of graphene", "note": "In RPBE+D4, at the interface, the program questioned a state or an energy (dispersion_reference_change).", "r²SCAN+rVV10": -0.34, "rev-vdW-DF2": -0.27, "RPBE+D4": -0.65}, {"member": "coincidence interface of Al-terminated θ-CuAl2(001) with TiN(001)", "r²SCAN": 0.15, "PBEsol": 0.13, "RPBE": 0.12}]}, {"quantity": "change in the ideal work of separation, in eV for each guest, when the interface is parted into two free faces, with the guest on the face of the wire", "methods_and_checks": [{"for": ["coincidence interface of Al-terminated θ-CuAl2(001) with two sheets of graphene"], "about": "r²SCAN+rVV10 relaxations, from a learned potential's search, with the other methods as single points on those structures, scaled to their own lattices. They're at 0 K, with one guest in a small periodic cell. A guest is kept to its named sort of site, in the bulk too, though it may prefer another. In our tests on 6 cases at interfaces, twice the area moved the lowest segregation energy by 0.04 eV on average (8% of the mean size, and at most 0.11 eV), and the change in the work of separation by 0.07 eV on average (8% of the mean size, and at most 0.18 eV). Harder searches on other potentials found a form over 0.05 eV lower, in the bulk or at the interface, in none of 20 random cases, and on the faces in 4 of 20. None of those tests had a compound wire or SiO2. This sort missed its lab check, of the sign of a guest's effect on adhesion. With the guest in the lowest form that counted on either face, r²SCAN (in some cases r²SCAN+rVV10) had the right sign in 12 of 13 cases where it lowers a measured adhesion, and in 6 of 11 where it raises one (3 of 11 before we found values on oxides' faces unsound, and stopped counting them). With the guest kept on the wire's face those were 9 of 13 and 9 of 11. Most of the measurements are loose, and a bare face can be far more reactive than a real one."}, {"for": ["coincidence interface of Al-terminated θ-CuAl2(001) with TiN(001)"], "about": "r²SCAN relaxations, from a learned potential's search, with the other methods as single points on those structures, scaled to their own lattices. They're at 0 K, with one guest in a small periodic cell. A guest is kept to its named sort of site, in the bulk too, though it may prefer another. In our tests on 6 cases at interfaces, twice the area moved the lowest segregation energy by 0.04 eV on average (8% of the mean size, and at most 0.11 eV), and the change in the work of separation by 0.07 eV on average (8% of the mean size, and at most 0.18 eV). Harder searches on other potentials found a form over 0.05 eV lower, in the bulk or at the interface, in none of 20 random cases, and on the faces in 4 of 20. None of those tests had a compound wire or SiO2. This sort missed its lab check, of the sign of a guest's effect on adhesion. With the guest in the lowest form that counted on either face, r²SCAN (in some cases r²SCAN+rVV10) had the right sign in 12 of 13 cases where it lowers a measured adhesion, and in 6 of 11 where it raises one (3 of 11 before we found values on oxides' faces unsound, and stopped counting them). With the guest kept on the wire's face those were 9 of 13 and 9 of 11. Most of the measurements are loose, and a bare face can be far more reactive than a real one."}], "members": [{"member": "coincidence interface of Al-terminated θ-CuAl2(001) with two sheets of graphene", "note": "In RPBE+D4, at the interface, the program questioned a state or an energy (dispersion_reference_change). A form on the faces that relaxed about 0.8 eV lower isn't counted, since in it the guest or a host's atom moved to the other element's site. A form that counts on the faces moves three or more of the host's atoms by over 0.6 Å in this narrow cell, so its energy may depend on the coverage. A form on the C that relaxed about 2.4 eV lower than the one given there isn't counted, since in it the guest or a host's atom moved to the other element's site. In RPBE+D4, on the faces, the program questioned a state or an energy (dispersion_reference_change).", "r²SCAN+rVV10": -0.07, "rev-vdW-DF2": -0.01, "RPBE+D4": -0.2}, {"member": "coincidence interface of Al-terminated θ-CuAl2(001) with TiN(001)", "note": "A form that counts on the faces moves three or more of the host's atoms by over 0.6 Å in this narrow cell, so its energy may depend on the coverage. ", "r²SCAN": -0.52, "PBEsol": -0.4, "RPBE": -0.42}]}]}